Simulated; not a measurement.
{"formula": "Hf3Ir2Au3", "space_group": "P-62m", "property": "Mössbauer parameters", "of": {"nucleus": "197Au"}, "method": {"name": "r²SCAN", "program": "dft", "known_error": "Those of linear gold(I) were 11 to 38% too small, and those of square-planar gold(III) up to 1.9 mm/s off, most of all where the measured one is near zero."}, "notes": ["Spin–orbit coupling is left out, which can move the gradients at and beside Hf, Ir and Au. In our tests it moved some heavy elements' by next to nothing, and Bi's in Bi₂Se₃ by over half.", "The line was fitted to shifts from −1.47 to +2.45 mm/s, so one outside that range may be further off."], "values": {"sites": {"Au": {"isomer_shift_mm_per_s": null, "quadrupole_splitting_mm_per_s": 3.08, "Vzz_1e21_V_per_m2": 28.7, "asymmetry": 0.25, "Vzz_axis": "along c (towards a neighbouring Au)"}}}, "structure": {"cell": {"a": 7.306, "c": 3.161}, "sites": [["Hf", "3f", 0.4087, 0, 0], ["Ir", "2d", "1/3", "2/3", 0.5], ["Au", "3g", 0.7725, 0, 0.5]], "relaxed_in": "r²SCAN", "starting_structure": "a calculated one from the Alexandria database"}, "ground_state": {"method": "r²SCAN", "program": "dft", "energy_above_hull_meV_per_atom": 19, "magnetic_order": "none"}, "notes_on_the_results": {"notes": ["The parameters are for atoms at rest. Velocities are for the γ ray of 77.3 keV. The splitting has the sign of eQVzz, for the ground level's tabulated quadrupole moment Q of +547 mb (Stone, IAEA, INDC(NDS)-0833, 2021).", "At Au the isomer shift comes out as +3.19 mm/s.", "By Löwdin's projections in the DFT code, Au's d orbitals hold 9.60 electrons, and dxy + dx²−y² − (dxz + dyz)/2 − dz² is −0.05, with z along the axis of Vzz. These counts move charge from anions to cations, so they compare only between sites with like neighbours, and to about 0.03 electron. A positive imbalance makes Vzz more positive, but uneven p orbitals, which aren't counted, often outweigh it.", "The isomer shift is against a source in Pt, from the density at the nucleus by a straight line that is fitted to the measured shifts of 12 sites. It misses those by nearly a fifth of their range, so the shift isn't given as a value."]}, "run_times": {"this_property": ["r²SCAN single point with electric field gradients (8 atoms, 3,146 k-points): 3.8 min on 4 vCPUs (Intel Xeon).", "r²SCAN single point with electric field gradients on a coarser k-mesh as a check (8 atoms, 1,620 k-points): 2.9 min on 4 vCPUs (Intel Xeon).", "r²SCAN single point (8 atoms, 784 k-points): 93 s on 4 vCPUs (Intel Xeon).", "Together these used 33 vCPU-minutes."]}}